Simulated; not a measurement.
{"formula": "La3TiP5", "space_group": "P6_3/mcm", "property": "optical response and colour of a metal", "method": {"name": "r²SCAN", "program": "dft", "known_error": "In our tests on 21 metals, its reflectance near 633 nm missed the measured one by 4 percentage points in the median, but by 19 to 28 in copper, TiN and AuAl₂, and in an earlier test by 38 in VN."}, "notes": ["The spectrum is that of independent particles, without local fields or spin–orbit coupling. The free electrons' damping isn't calculated, but taken as 0.1 eV. The transitions between bands are smeared by 0.1 eV, and their lifetimes, which would smooth peaks and dips, are left out.", "A reflectance is a flat surface's at normal incidence, and the colour is that of its mirror reflection in daylight. They and ε are means over polarisations. The film is free-standing and has that mean ε, and the sunlight is AM1.5G. The sphere is far smaller than the wavelength, and a value for a range is a mean over photon energy. The dip is the lowest clear local minimum from 390 to 750 nm, and its place is only rough.", "r²SCAN misplaces the f levels of La, so the transitions from or to them are unreliable.", "The lowest plasmon is taken as the first energy at which ε₁ rises through zero with an ε₂ under 2, or under 5 if that zero is sharp. The strongest peak of energy loss can lie far higher. Over 8 eV ε₁ often grazes zero, so the plasmon can be many eV wide, and another zero could have counted. Its energy hasn't been tested against measurement."], "structure": {"cell": {"a": 8.792, "c": 5.79}, "sites": [["La", "6g", 0.3802, 0, 0.25], ["Ti", "2b", 0, 0, 0], ["P", "4d", "1/3", "2/3", 0], ["P", "6g", 0.7629, 0, 0.25]], "relaxed_in": "r²SCAN", "starting_structure": "a calculated one from the Open Quantum Materials Database"}, "values": {"unscreened_plasma_energy_of_free_electrons_eV": 3.33, "least_unscreened_plasma_energy_over_polarisations_eV": 1.85, "polarisation_of_plasmon_and_onset": "along c", "lowest_plasmon_eV": 15.28, "interband_onset_eV": null, "reflectance_percent": {"450 nm": 45, "550 nm": 43, "633 nm": 47, "650 nm": 47}, "permittivity_at_633_nm": {"ε1": 9.5, "ε2": 16}, "dip_in_reflectance": {"wavelength_nm": 410, "reflectance_percent": 38}, "interband_ε2": {"0.5 eV": 29, "0.75 eV": 19, "1 eV": 9.0, "1.25 eV": 8.5, "1.5 eV": 8.8, "2 eV": 16, "3 eV": 11, "5 eV": 11}, "colour_CIELAB": {"L*": 73, "a*": 3, "b*": 0, "C*": 3}, "sunlight_absorbed_by_an_opaque_piece_percent": 54, "daylight_through_a_10_nm_film_percent": 30, "width_of_hyperbolic_range_eV": 0.03, "absorption_of_a_small_sphere_in_water_um2_per_um3": {"400 to 700 nm": 13, "700 to 1350 nm": 4.5}, "mean_interband_ε2_from_800_to_2500_nm": 13}, "ground_state": {"method": "r²SCAN", "program": "dft", "energy_above_hull_meV_per_atom": 89, "magnetic_order": "none"}, "notes_on_the_results": {"notes": ["The free electrons' plasma energy is 3.33 eV (1.9 across c and 5.1 along c). The plasmon is given for light polarised along c, where the crystal conducts best. That polarisation's ε₁ first rises through zero at 1.53 eV, but with an ε₂ of 13 that is too damped to count as a plasmon. The lowest zero that is sharp, or has little loss, is the plasmon at 15.28 eV.", "Up to 8 eV, the mean ε₂ of the transitions between bands has local peaks of 15 at 2.6 eV and 15 at 3.6 eV. For light polarised along c, the ε₂ of the transitions between bands is already over 1 at 0.3 eV, the lowest energy that is looked at, so no onset is given. A clear window, in which it stays under 1 just above the plasmon, is looked for only where the plasmon lies under 5 eV.", "At 633 nm, by axis, ε is 15 + 15i across c and −1.1 + 17i along c. Depending on the polarisation, it reflects 45% across c and 53% along c, a contrast of 8 points.", "The absorption of a small sphere of it in water has no strong, clear peak between 0.5 and 5 eV, but rises to 41 μm² per μm³ by 5 eV. The sphere's plasmon needs ε₁ near −3.5 and a small ε₂.", "From 4.30 eV to 5.20 eV, ε₁ is negative for one polarisation and positive for another, and that is the widest of several such stretches. But to count as hyperbolic it has to be larger in size than ε₂ in both, and no such range is 0.05 eV wide. Within that stretch it comes nearest at 4.48 eV, where ε is 3.1 + 13i across c and −0.99 + 9.5i along c."]}, "run_times": {"this_property": ["r²SCAN single point with independent-particle optics (18 atoms, 200 k-points, 192 empty bands): 78 min on 16 vCPUs (AMD EPYC)."]}}